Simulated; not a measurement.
{"material": "LaB₆ on 6H-SiC(000-1)", "family": "contacts to silicon carbide", "design": {"semiconductor": "6H-SiC", "face": "(000-1)", "contact": "LaB6"}, "name": "LaB₆ on 6H-SiC(000-1)", "semiconductor": "6H-SiC", "semiconductor_face": "(000-1)", "contact": "LaB6", "contact_structure": "relaxed from COD 2104747", "contact_space_group": "Pm-3m", "spin": "none, so any magnetic order is left out", "terminating_element": null, "segregated_element": null, "method": "Periodic cells of alternating semiconductor and contact, each with two interfaces and its own orientation of the contact, which takes the strain. The learned potential PET-MAD chose each cell's endings and arrangement. Our DFT code then relaxed all but the semiconductor's middle in r²SCAN (PAW, 480 eV). A barrier joins r²SCAN's Fermi level to the bulk's HSE06 band edges through the electrostatic potential in that middle, with spin–orbit coupling in the valence edge. It is the named face's, and the interface energy is the mean of that face's and the opposite one's. The interface energy is against the bulk semiconductor and the strained contact, whose strain energy is the learned potential's, at the chemical potentials given, which are in the middle of any range that is left free, and against the pure element for any added atoms. That with no reservoir has each cell at the potentials that favour it least, of those that the two crystals allow. A relaxation has settled once its forces are under 0.12 eV/Å and the next step promises under 0.03 eV, or once they are under 0.35 eV/Å and two steps have gained under 0.03 eV.", "check_against_measurements": {"summary": "This method failed its comparison with measurements on such contacts. Against 8 published barriers of cleanly laid or reacted contacts on bare 6H-SiC, it was 0.39 eV off (root mean square), and 0.18 eV too high on average. Seven more, on oxygen-covered 3C-SiC, were 0.71 eV too low. Over all 15, the difference between two contacts was 0.51 eV off, which is worse than the 0.41 eV of predicting none, and had the right sign in only 12 of 23 pairs that differ by 0.2 eV or more. Most compounds, and interface energies, are unchecked. The calculated gaps are 0.11 to 0.14 eV under the measured ones in Hara's thesis (Kyoto University). So these values are this method's, and aren't known to be a real contact's.", "properties": {}}, "notes": ["with one cell, the barrier is that of the arrangement found, and another search could give a different one", "on this polar face the barrier is rough, as the potential's slope in the semiconductor's middle is followed in a straight line to the face", "every interface is clean and at 0 K; the search lets the outer 3 to 4 Å of each crystal mix, which for a reactive metal can take up most or all of the contact, as that may be only 11 Å thick", "the search is short and can miss the lowest arrangement, and the barriers have no image lowering or band bending", "the k-mesh is shifted to leave out the zone's centre, so states at a band's very edge aren't sampled; a negative barrier means that the Fermi level lies in the band, and its size is rough", "VASP supplied the band edges' small steps from the k-mesh to the true extrema, and the spin–orbit shift", "the search could add or remove outer atoms, so the element that meets the contact needn't be the one that usually ends this face"], "caution": "Some of these results are doubtful; see the notes after them.", "electron_barrier_eV": 2.48, "hole_barrier_eV": 0.42, "hse06_band_gap_eV": 2.91, "interface_energy_J_per_m2": 2.7, "interface_energy_with_no_reservoir_J_per_m2": 3.05, "values_are": "means over the cells", "cells_without_a_result": 0, "barrier_standard_error_eV": 0.27, "barrier_standard_error_is": "from the 0.27 eV by which such a contact's cells usually scatter", "chemical_potentials_against_the_elements_eV": {"Si": -0.36, "C": -0.36, "La": -2.2, "B": -0.37}, "cells": [{"contact_face": "(111)", "contact_strains_percent": [4.8, 4.8], "area_angstrom2": 32.8, "formula": "C34B33La6Si33", "electron_barrier_eV": 2.48, "hole_barrier_eV": 0.42, "interface_energy_J_per_m2": 2.7, "rough_electron_barrier_at_the_opposite_face_eV": 1.13, "k_mesh": [6, 6, 1], "largest_force_eV_per_angstrom": 0.185, "relaxation_settled": true, "thickest_mixed_layer_angstrom": 0.0, "contact_atoms": 39, "contact_atoms_over_3.6_angstrom_from_the_semiconductors": 24, "structure_from_the_learned_potential": {"lattice_angstrom": [[6.153, 0.0, 0.0], [3.077, 5.329, 0.0], [-3.016, -1.813, 34.932]], "species": ["B", "B", "B", "La", "B", "B", "B", "B", "B", "B", "La", "Si", "C", "C", "Si", "Si", "Si", "C", "C", "C", "C", "Si", "Si", "Si", "Si", "Si", "C", "C", "C", "C", "Si", "Si", "Si", "Si", "C", "C", "C", "C", "Si", "Si", "Si", "Si", "C", "C", "C", "C", "Si", "Si", "Si", "Si", "C", "C", "C", "C", "Si", "Si", "Si", "Si", "C", "C", "C", "C", "Si", "Si", "Si", "Si", "C", "C", "C", "C", "Si", "Si", "Si", "Si", "C", "C", "C", "C", "B", "B", "B", "La", "B", "B", "B", "B", "B", "B", "La", "B", "B", "B", "B", "B", "B", "La", "B", "B", "B", "B", "B", "B", "La", "B", "B", "B"], "cartesian_positions_angstrom": [[6.107, 2.529, -13.41], [7.014, 4.098, -13.408], [5.189, 4.107, -13.39], [2.876, 1.845, -12.932], [6.125, 1.075, -12.463], [8.284, 4.804, -12.46], [3.92, 4.84, -12.437], [5.164, 0.569, -11.089], [0.817, 0.539, -10.945], [3.017, 4.35, -10.943], [5.974, 3.645, -10.742], [3.673, 1.433, -9.928], [1.902, 0.779, -9.859], [3.359, 3.295, -9.854], [1.568, 0.86, -8.006], [3.119, 3.544, -8.003], [4.549, 0.927, -7.823], [6.14, 0.01, -7.386], [1.581, 2.642, -7.29], [3.053, -0.001, -7.176], [4.606, 2.687, -7.176], [6.159, 3.55, -7.742], [0.0, 0.002, -5.409], [1.553, 2.658, -5.374], [6.146, 5.33, -5.318], [4.612, 2.673, -5.318], [4.621, 0.886, -4.722], [6.165, 3.547, -4.71], [1.526, 0.888, -4.727], [3.072, 3.566, -4.728], [4.615, 0.888, -2.831], [6.153, 3.553, -2.831], [1.538, 0.888, -2.831], [3.077, 3.553, -2.831], [3.077, 1.776, -2.204], [4.615, 4.441, -2.204], [6.153, 1.776, -2.204], [7.692, 4.441, -2.204], [3.077, 1.776, -0.317], [4.615, 4.441, -0.317], [6.153, 1.776, -0.317], [7.692, 4.441, -0.317], [0.0, 0.0, 0.307], [1.538, 2.664, 0.307], [6.153, 5.329, 0.307], [4.615, 2.664, 0.307], [0.0, 0.0, 2.2], [1.538, 2.664, 2.2], [6.153, 5.329, 2.2], [4.615, 2.664, 2.2], [3.077, 1.776, 2.831], [4.615, 4.441, 2.831], [6.153, 1.776, 2.831], [7.692, 4.441, 2.831], [3.077, 1.774, 4.718], [4.618, 4.437, 4.73], [6.153, 1.778, 4.73], [7.688, 4.437, 4.73], [4.611, 0.888, 5.338], [6.153, 3.55, 5.37], [1.542, 0.888, 5.339], [3.077, 3.545, 5.339], [4.604, 0.89, 7.237], [3.076, 3.537, 7.237], [1.548, 0.89, 7.238], [6.153, 3.549, 7.296], [-0.001, -0.004, 7.793], [4.599, 2.651, 7.879], [1.553, 2.652, 7.879], [3.076, 0.014, 7.88], [3.077, 5.323, 9.669], [4.62, 2.662, 9.814], [7.689, 2.662, 9.814], [6.153, 5.32, 9.816], [6.154, 3.548, 10.308], [3.078, 3.607, 10.413], [1.485, 0.853, 10.414], [4.667, 0.853, 10.414], [1.015, 0.58, 11.948], [3.079, 4.15, 11.948], [5.138, 0.583, 11.949], [6.153, 3.536, 12.757], [3.076, 2.805, 13.099], [2.176, 1.252, 13.102], [3.973, 1.25, 13.102], [2.171, 2.294, 14.54], [3.977, 2.292, 14.54], [3.075, 0.728, 14.541], [3.079, 5.315, 14.473], [6.148, 4.595, 15.485], [5.243, 3.028, 15.485], [7.057, 3.027, 15.483], [6.152, 2.507, 16.891], [7.053, 4.069, 16.891], [5.248, 4.07, 16.896], [3.081, 1.745, 17.297], [6.15, 1.031, 17.777], [8.331, 4.809, 17.777], [3.97, 4.81, 17.785], [3.071, 4.293, 19.215], [0.891, 0.519, 19.214], [5.245, 0.522, 19.198], [6.169, 3.513, 19.674], [3.07, 2.822, 20.121], [2.165, 1.255, 20.119], [3.972, 1.256, 20.099]]}, "structure_relaxed_in_r2scan": {"lattice_angstrom": [[6.153, 0.0, 0.0], [3.077, 5.329, 0.0], [-3.013, -1.81, 34.917]], "species": ["B", "B", "B", "La", "B", "B", "B", "B", "B", "B", "La", "Si", "C", "C", "Si", "Si", "Si", "C", "C", "C", "C", "Si", "Si", "Si", "Si", "Si", "C", "C", "C", "C", "Si", "Si", "Si", "Si", "C", "C", "C", "C", "Si", "Si", "Si", "Si", "C", "C", "C", "C", "Si", "Si", "Si", "Si", "C", "C", "C", "C", "Si", "Si", "Si", "Si", "C", "C", "C", "C", "Si", "Si", "Si", "Si", "C", "C", "C", "C", "Si", "Si", "Si", "Si", "C", "C", "C", "C", "B", "B", "B", "La", "B", "B", "B", "B", "B", "B", "La", "B", "B", "B", "B", "B", "B", "La", "B", "B", "B", "B", "B", "B", "La", "B", "B", "B"], "cartesian_positions_angstrom": [[6.109, 2.535, -13.41], [7.023, 4.112, -13.412], [5.197, 4.113, -13.408], [3.01, 1.837, -12.999], [6.126, 1.085, -12.48], [8.285, 4.827, -12.477], [3.94, 4.844, -12.464], [5.19, 0.569, -11.082], [0.833, 0.545, -10.939], [3.034, 4.353, -10.936], [5.924, 3.712, -10.767], [3.684, 1.439, -9.925], [1.927, 0.76, -9.872], [3.395, 3.299, -9.868], [1.571, 0.861, -7.996], [3.119, 3.543, -7.994], [4.556, 0.924, -7.813], [6.145, 0.007, -7.383], [1.581, 2.642, -7.307], [3.055, 0.0, -7.189], [4.6, 2.682, -7.182], [6.151, 3.548, -7.736], [0.002, 0.0, -5.399], [1.554, 2.656, -5.374], [6.146, 5.33, -5.321], [4.61, 2.67, -5.318], [4.622, 0.884, -4.726], [6.165, 3.546, -4.719], [1.528, 0.887, -4.732], [3.072, 3.564, -4.732], [4.615, 0.888, -2.831], [6.153, 3.553, -2.831], [1.538, 0.888, -2.831], [3.077, 3.553, -2.831], [3.077, 1.776, -2.204], [4.615, 4.441, -2.204], [6.153, 1.776, -2.204], [7.692, 4.441, -2.204], [3.077, 1.776, -0.317], [4.615, 4.441, -0.317], [6.153, 1.776, -0.317], [7.692, 4.441, -0.317], [0.0, 0.0, 0.307], [1.538, 2.664, 0.307], [6.153, 5.329, 0.307], [4.615, 2.664, 0.307], [0.0, 0.0, 2.2], [1.538, 2.664, 2.2], [6.153, 5.329, 2.2], [4.615, 2.664, 2.2], [3.077, 1.776, 2.831], [4.615, 4.441, 2.831], [6.153, 1.776, 2.831], [7.692, 4.441, 2.831], [3.076, 1.775, 4.714], [4.614, 4.439, 4.726], [6.151, 1.776, 4.727], [7.689, 4.44, 4.729], [4.608, 0.891, 5.342], [6.15, 3.552, 5.365], [1.542, 0.89, 5.337], [3.076, 3.546, 5.339], [4.602, 0.894, 7.23], [3.074, 3.539, 7.227], [1.547, 0.893, 7.225], [6.149, 3.551, 7.28], [-0.0, -0.001, 7.793], [4.597, 2.655, 7.882], [1.55, 2.654, 7.877], [3.072, 0.016, 7.878], [3.069, 5.326, 9.646], [4.613, 2.66, 9.808], [7.687, 2.676, 9.794], [6.164, 5.324, 9.797], [6.15, 3.552, 10.306], [3.071, 3.617, 10.427], [1.484, 0.857, 10.43], [4.672, 0.85, 10.429], [1.057, 0.647, 11.961], [2.954, 4.172, 11.972], [5.136, 0.482, 11.976], [6.159, 3.552, 12.684], [3.105, 2.826, 13.095], [2.208, 1.266, 13.091], [4.008, 1.264, 13.1], [2.196, 2.3, 14.547], [4.006, 2.309, 14.534], [3.094, 0.742, 14.544], [3.083, 5.331, 14.498], [6.173, 4.6, 15.449], [5.274, 3.042, 15.449], [7.074, 3.039, 15.447], [6.173, 2.519, 16.877], [7.074, 4.078, 16.878], [5.272, 4.079, 16.878], [3.1, 1.786, 17.299], [6.17, 1.044, 17.736], [8.351, 4.816, 17.735], [3.993, 4.814, 17.737], [3.095, 4.292, 19.184], [0.921, 0.527, 19.18], [5.265, 0.529, 19.175], [6.155, 3.558, 19.654], [3.094, 2.824, 20.064], [2.191, 1.26, 20.064], [3.999, 1.26, 20.065]]}}], "notes_on_the_results": {"notes": ["at hole barriers under 0.48 eV the Fermi level is inside r²SCAN's own valence band, whose holes may hold the barrier up", "the search could add or remove atoms at the chemical potentials given, as if from a reservoir, and the interface energy includes what that gained; had the two crystals been their only source, with pure elements left over, the same cells would give 3.05 J/m², or less if those elements reacted in turn"]}, "run_times": ["structure search with the learned potential PET-MAD (106 atoms): 701 s on 16 vCPUs (AMD EPYC).", "r²SCAN relaxation in our DFT code (106 atoms): 238 s on 16 vCPUs (AMD EPYC).", "r²SCAN single point in our DFT code (106 atoms): 132 s on 16 vCPUs (AMD EPYC)."]}